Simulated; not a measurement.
{"formula": "NdCr2Si2", "space_group": "I4/mmm", "property": "altermagnetism and spin splitting", "method": {"name": "r²SCAN", "program": "our DFT code", "known_error": "Its classing of a given order agreed with a second analysis for all 137 antiferromagnets in our tests, so it is as sure as the calculated order and structure."}, "notes": ["In the calculated order, spins are opposed in all of the Cr–Cr pairs at 2.89 Å and in none at 4.08 Å. The real crystal's pattern can be another.", "The class leaves out the moments of the 4f electrons that are held in the core, and so holds only while those have no order of their own.", "The remaining notes are on the crystal's structure and ground state.", "Nd is calculated as trivalent, with its 4f electrons held in the core, so their moment and levels are left out. Its PAW file is pslibrary's, regenerated with an added f projector that was set by agreement with VASP.", "r²SCAN can give a metal moments that are too large, or that the real one lacks, and can choose the wrong order.", "r²SCAN's large moments on Cr made several metals' volumes over 5% too large in our tests."], "structure": {"cell": {"a": 4.082, "c": 10.768}, "sites": [["Nd", "2a", 0, 0, 0], ["Cr", "4d", 0, 0.5, 0.25], ["Si", "4e", 0, 0, 0.3865]], "relaxed_in": "r²SCAN", "starting_structure": "a calculated one from the Materials Project"}, "values": {"is_altermagnet_without_4f_moments": false, "largest_spin_moment_within_a_sphere_without_4f_moments_μB": 3.04}, "ground_state": {"method": "r²SCAN", "program": "our DFT code", "energy_above_hull_meV_per_atom": 0, "magnetic_order_without_4f_moments": "antiferromagnetic"}, "notes_on_the_results": {"notes": ["It isn't an altermagnet, since an inversion takes one spin's atoms to the other's, which makes the two spins' bands the same at every k-point. None of the orders that were searched is one."]}}